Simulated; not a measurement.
{"formula": "C8H6Cl2Cu2N4", "space_group": "P2_1/c", "property": "magnetic ground state among collinear orders", "method": {"name": "r²SCAN+rVV10", "program": "dft", "known_error": "On insulators without a U in our tests, it told rightly whether a magnet has a net moment or is an antiferromagnet in 124 of 135, missed measured ordered moments by 0.4 μB on average, and gave an order to 9 of 22 that really have none. Its competing phases and elements may have used one too. Put on one zero, their energies agreed within 0.13 meV per atom in nine of ten, but about one magnetic run in fifty ended in another state."}, "notes": ["r²SCAN binds monovalent Cu in halides too weakly against divalent Cu and the metal, by 0.3 to 0.5 eV for each Cu atom in our tests against measurement. So it makes the real CuCl, CuBr and CuI unstable, and halides with less Cu too stable.", "r²SCAN+rVV10 puts Cu's and Ag's filled d levels too high, so such a compound's gap is typically 0.6 to 1.1 eV too narrow, and can close."], "values": {"magnetic_order": "none", "kind_of_order_is_decided_in_this_method": true, "net_moment_μB_per_formula_unit": 0.0}, "structure": {"cell": {"a": 6.293, "b": 13.279, "c": 6.542, "beta": 114.44}, "sites": [["Cu", "4e", 0.0338, 0.2291, 0.218], ["C", "4e", 0.1991, 0.5452, 0.254], ["C", "4e", 0.3076, 0.6148, 0.9293], ["C", "4e", 0.3472, 0.0124, 0.6949], ["C", "4e", 0.415, 0.5249, 0.0317], ["N", "4e", 0.1095, 0.6334, 0.1572], ["N", "4e", 0.1573, 0.6654, 0.9852], ["H", "4e", 0.1472, 0.5206, 0.3847], ["H", "4e", 0.3411, 0.6498, 0.7958], ["H", "4e", 0.4053, 0.0839, 0.779], ["Cl", "4e", 0.2762, 0.1838, 0.0522]], "relaxed_in": "r²SCAN+rVV10", "starting_structure": "a measured one from the Crystallography Open Database"}, "ground_state": {"method": "r²SCAN+rVV10", "program": "dft", "energy_above_hull_meV_per_atom": 297}, "notes_on_the_results": {"notes": ["Its volume ends 5% smaller than in the measured structure from which it began. The calculation leaves out thermal and zero-point expansion.", "No moments survive from a start with parallel spins."]}}